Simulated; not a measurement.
{"formula": "Fr2TlScCl6", "space_group": "Fm-3m", "property": "refractive index and optical absorption", "method": {"name": "r²SCAN+rVV10 by independent particles, moved to HSE06's gap, without excitons, local fields, phonons or spin–orbit coupling", "program": "dft", "known_error": "In our tests on 54 crystals with direct gaps over 1.2 eV, it missed the refractive index measured below the gap by 3% on average, while Abbe numbers were about a quarter too high, and absorption near the edge was often only half the measured."}, "notes": ["If p, d or f levels of Tl form a band edge, spin–orbit coupling mixes them, which can brighten a weak or forbidden transition, though not one that parity forbids.", "The onsets rest on HSE06's gap, which is too narrow in such halides, and leave out excitons, which lower a real edge and so take back part of that error. In our tests on five, that gap lay from 1.5 eV under the measured edge of absorption to 0.3 above it.", "In our tests on five halides of Tl or Pb, HSE06's gap with the coupling was 0.4 to 1.0 eV narrower than the measured one.", "The remaining notes are on the crystal's structure and ground state.", "Nearly all the compounds of Fr from which the hull is built are copies of like elements' compounds, so a missing competing phase is likelier than usual.", "The gap of a halide in r²SCAN+rVV10 is typically 25 to 35% too narrow, by our tests."], "caution": "Some of these results are doubtful; see the notes after them.", "values": {"refractive_index_at_long_wavelengths": 1.79, "electronic_permittivity": 3.21, "refractive_index_at_589_nm": 1.83, "abbe_number": 29, "onset_of_direct_absorption_at_1_per_μm_eV": 4.76, "onset_above_band_gap_eV": 0.2, "onset_of_direct_absorption_at_10_per_μm_eV": 5.5, "direct_absorption_at_589_nm_per_μm": 0, "efficiency_of_an_ideal_solar_cell_0.5_μm_thick_by_direct_absorption_percent": 0.0}, "structure": {"cell": {"a": 10.986}, "sites": [["Fr", "8c", 0.25, 0.25, 0.25], ["Tl", "4a", 0, 0, 0], ["Sc", "4b", 0.5, 0.5, 0.5], ["Cl", "24e", 0.2743, 0, 0]], "relaxed_in": "r²SCAN+rVV10", "starting_structure": "a guess, made by putting other elements into another crystal's structure, with its cell estimated from like compounds, by learned potentials and a fit to DFT's volumes"}, "ground_state": {"method": "r²SCAN+rVV10", "program": "dft", "energy_above_hull_meV_per_atom": 8, "magnetic_order": "none"}, "notes_on_the_results": {"notes": ["Every transition is moved up by 0.88 eV, which makes the least direct gap 4.56 eV, as in HSE06. That is also its band gap.", "The transition across r²SCAN+rVV10's least direct gap, at L, is weak: its Kane energy 2|p|²/m is 0.02 eV, as a mean over polarisations. The first transition at that point whose mean Kane energy is 1 eV or more lies 0.91 eV higher.", "Up to 12 eV, the mean ε₂, smoothed by 0.1 eV, has peaks of 5.8 at 6.0 eV, 3.3 at 7.9 eV, 2.7 at 9.1 eV and 4.0 at 10.3 eV.", "Spin–orbit coupling, which is left out, narrows the least direct gap by 0.12 eV, and may move the onsets by as much."]}, "run_times": {"this_property": ["HSE06 single point with band energies (10 atoms, 16 k-points, bands at 2 k-points): 10 s on 16 vCPUs (Intel Xeon).", "r²SCAN+rVV10 single point with independent-particle optics, 2 runs (10 atoms, 4×4×4 k-mesh): 20 s (1 k-point for the optics, 33 empty bands) and 2.5 min (63 empty bands, k·p interpolation between the k-points) on 4 vCPUs (AMD EPYC).", "Together these used 14 vCPU-minutes."]}}